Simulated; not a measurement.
{"material": "amorphous W₅₁Y₂₀Al₁₇Ta₁₂", "nominal_atomic_percent": {"Al": 17.0, "Ta": 12.0, "W": 51.0, "Y": 20.0}, "how_its_cells_were_made": "The learned potential PET-MAD-S 1.6 cooled 6 melts of about 100 atoms (starting temperature 3100 to 3800 K) at 34 to 42 K/ps, with its pressure corrected to DFT's, to 45% of their starting temperature, and then to 300 K in a few ps. VASP, in r²SCAN at one k-point, without spin, then relaxed each glass's atoms and volume at 0 K. So fast a quench leaves more disorder than a real glass has, and the composition may really crystallise or unmix.", "cells": 6, "density": {"method": "The volume that VASP's r²SCAN gave after the learned potential's quench.", "known_error": "Against 31 measured amorphous metals it was 3% high on average, and its root-mean-square error in a change was 9%.", "g_per_cm3": 11.8}, "resistivity": {"method": "Calculated by the Kubo–Greenwood formula, in r²SCAN without spin, by our plane-wave PAW DFT code, at 500 eV on a shifted 3×3×3 mesh. The formula's delta function is broadened to a half-width of 0.1 eV at 1/e of its height. The cells' conductivities are averaged over the axes and then over the cells. The structure is VASP's relaxed one, with no thermal motion, so the temperature enters only by the Fermi function. Spin–orbit coupling, localisation beyond the cell, and a real sample's impurities, voids and surfaces are left out.", "known_error": "It narrowly missed our bar on 93 measured amorphous metals with under 40% of Mn, Fe and Co. It was about 10% low on average, and the root-mean-square error of the logarithm was 26% (32% among films), against 53% for one constant. By a split made afterwards, the 71 that are based on transition metals give 21% against 28%, with 83% of clearly different pairs in the right order, where our bar is 85%. All ten that measure over 300 µΩ cm came out at 0.4 to 0.7 of that. Only one of the 93 held nitrogen, and none was a boride or phosphide of an early transition metal.", "numerical_tests": "In tests on other cells, a 4×4×4 mesh moved seven resistivities by −2 to +7%. In PBEsol, 200 atoms moved three glasses' by about 1%, and raised a better conductor's by 19%. Our own sum on VASP's matrix elements agreed within 3% in three cells, in r²SCAN and PBEsol.", "cautions": ["Some of these results are doubtful; see the notes after them."], "at_300_k_microohm_cm": 190.0, "its_standard_error_over_the_cells": 4.0, "by_cell_microohm_cm": {"1": 189.0, "2": 199.0, "3": 185.0, "4": 194.0, "5": 198.0, "6": 176.0}, "at_other_broadenings_microohm_cm": {"0.05 eV": 199.0, "0.2 eV": 181.0, "0.4 eV": 172.0}, "notes_on_the_results": {"cautions": ["In cell 5, Bragg reflections are stronger than in most of our glasses, and such partial order can lower the resistivity.", "In cells 1, 2, 3, 4 and 5, the program found no broadening at which the conductivity is level at 300 K.", "Among the checked alloys that were calculated at 100 to 200 µΩ cm, one constant did as well as this method (22%), so a small difference from another such alloy may not be real."]}}, "thermal_conductivity": {"method": "The electrons' part is from the same Kubo–Greenwood sums, in r²SCAN without spin, by our plane-wave PAW DFT code. The vibrations' part is by the harmonic theory of Allen and Feldman, in r²SCAN without spin, by our plane-wave PAW DFT code. That relaxed the atoms of cells 1 and 2 again, and found the force constants by perturbation theory, at 500 eV and Γ with the levels smeared by 0.2 eV. They were interpolated to 4×4×4 wavevectors, and the theory's delta function was given a standard deviation of 0.44 to 0.47 meV. The structure is frozen at every temperature. Anharmonicity and the long free paths of sound waves are left out.", "known_error": "It failed our check on 17 totals from laboratories, with a root-mean-square error of the logarithm of 44%, against 42% for a guess from one resistivity for all. Without one paper's three Fe–Sn films, whose values are indirect, those are 27 and 39%. By a split made afterwards, the seven non-magnetic ones, all bulk glasses of Zr or Pd, give 9 and 15%, but are too few to judge by. The electrons' part has the resistivity's error. In five non-magnetic glasses the vibrations' part was 0.4 to 0.8 of what the measured total leaves after the Wiedemann–Franz law. Only room temperature was compared.", "cautions": ["Some of these results are doubtful; see the notes after them."], "total_at_300_k_w_per_m_k": 4.35, "electrons_part_at_300_k_w_per_m_k": 3.91, "their_lorenz_number_v2_per_k2": 2.47e-08, "vibrations_part_at_300_k_w_per_m_k": 0.44, "total_by_temperature_w_per_m_k": {"100 K": 1.66, "150 K": 2.34, "200 K": 3.01, "250 K": 3.67, "300 K": 4.35, "400 K": 5.7, "500 K": 7.08, "600 K": 8.48}, "notes_on_the_results": {"cautions": ["In cell 1, some interpolated modes away from Γ are imaginary, and are left out."]}}, "thermopower": {"method": "The same Kubo–Greenwood sums, in r²SCAN without spin, by our plane-wave PAW DFT code.", "known_error": "It isn't converged in the mesh or the broadening, and halving or doubling that flipped its sign in about a third of 270 alloys. In three papers' nine glasses, eight of them based on Ca or Ga, its sign was right, and its root-mean-square error was 4 µV/K, against 6 for guessing zero. It didn't follow their changes with composition.", "at_300_k_microvolt_per_k": 2.3, "its_standard_error_over_the_cells": 0.8, "at_other_broadenings_microvolt_per_k": {"0.05 eV": 4.2, "0.2 eV": 1.8}}, "density_of_states": {"method": "Our sums over the same levels, in r²SCAN without spin, by our plane-wave PAW DFT code, each broadened by exp(−x²/s²) with s = 0.15 eV, and counting both spins.", "known_error": "It wasn't checked against measurements. A measured Sommerfeld coefficient is larger than the bare one, by the electrons' coupling to vibrations and spins.", "at_the_fermi_level_per_ev_and_atom": 0.71, "bare_sommerfeld_coefficient_mj_per_k2_and_mole_of_atoms": 1.7, "by_depth_below_the_fermi_level_per_ev_and_atom": {"0.5 eV": 0.88, "1 eV": 0.97, "1.5 eV": 1.04, "2 eV": 1.07, "2.5 eV": 0.99, "3 eV": 0.85, "3.5 eV": 0.69, "4 eV": 0.58, "4.5 eV": 0.56, "5 eV": 0.45, "5.5 eV": 0.28, "6 eV": 0.21, "6.5 eV": 0.17, "7 eV": 0.14, "7.5 eV": 0.11, "8 eV": 0.09}}, "thermodynamics": {"method": "Our harmonic sums over the modes of cells 1 and 2, in r²SCAN without spin, by our plane-wave PAW DFT code, at constant volume and with no part for electrons or spins.", "known_error": "They weren't checked against measurements. They leave out anharmonicity, expansion, the glass transition and the configurational entropy.", "heat_capacity_j_per_g_k": {"100 K": 0.123, "150 K": 0.149, "200 K": 0.161, "250 K": 0.167, "300 K": 0.171, "400 K": 0.175, "500 K": 0.177, "600 K": 0.178}, "vibrational_entropy_at_300_k_j_per_k_and_mole_of_atoms": 37.2, "zero_point_energy_mev_per_atom": 28.3}, "run_times": ["r²SCAN ground state and Kubo–Greenwood sums in our DFT code, 6 runs (98 to 102 atoms): 274 to 363 s each on 16 vCPUs (AMD EPYC).", "r²SCAN relaxation, perturbation theory and Allen–Feldman sums in our DFT code, 2 runs (98 to 102 atoms): 737 to 3,270 s each on 16 vCPUs (AMD EPYC)."]}